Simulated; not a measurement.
{"formula": "Fe2VSn", "space_group": "Fm-3m", "property": "orbital make-up of the electronic states", "method": {"name": "r²SCAN, with Löwdin's projections of the states", "program": "our DFT code", "known_error": "In our tests on 61 crystals, our DFT code and VASP agreed within 0.05 eV on a centre and 1 point on a share nine times in ten, but another choice of orbitals often changes a share by 10 to 60% of itself, and typically moves a centre by 0.1 eV, or by 0.3 for an early metal's d and 0.7 for a metal's p."}, "notes": ["Our DFT code projects the states on free atoms' orbitals, made orthogonal by Löwdin's method, and our own script averages over energy, so counts and shares are approximate.", "A shell's centre is the mean energy of the middle 80% of its filled states, over all its element's atoms, and its marks are the means around their 10% and 90% points. Its count includes its share of the bonds, so a formally empty shell has one too.", "Energies are from the Fermi level, and states are counted down to −12 eV, or −17 for V 3d, Sn 5s and Sn 5p. A shell may have gaps between its marks, so its centre is a mean and needn't be a level. Weight in a distant band can pull a mark far out, and the centre too.", "Densities of states are of both spins, and are converged to about 5%, except beside narrow peaks and in dips. Those at the Fermi level are averaged over about 0.1 eV, so beside a steep edge they take in its tail.", "The rest of the states lies in shells that aren't named, such as most elements' outer s, or in no orbital, as between the atoms. Most metals' empty p shells aren't projected on, so their neighbours' counts and shares take in part of that weight.", "These states are calculated without spin–orbit coupling, which would split Sn 5p.", "The remaining notes are on the crystal's structure and ground state.", "r²SCAN puts the magnetic metals Cr, Fe and Co too low in energy beside many of their compounds, so one that has been made can seem unstable, most of all where that element is among its competing phases. r²SCAN puts grey tin, the reference for Sn, about 0.1 eV per atom too far below white tin, the metal (against the real difference in Mehl et al., arXiv:2010.07168). So a metal's formation energy can be about 0.1 eV too high for each Sn atom, as our fit to measured intermetallics also finds, with a wide scatter. That changes its energy above the hull only where elemental Sn is a competing phase.", "r²SCAN can give a metal moments that are too large, or that the real one lacks, and can choose the wrong order."], "caution": "The crystal's structure or ground state is in some doubt; see the notes after the results.", "values": {"filled_shells": {"Fe 3d": {"electrons_per_atom": 6.9, "centre_eV": -2.46, "lower_mark_eV": -4.3, "upper_mark_eV": -0.8}, "V 3d": {"electrons_per_atom": 4.0, "centre_eV": -2.12, "lower_mark_eV": -4.6, "upper_mark_eV": -0.8}, "Sn 5s": {"electrons_per_atom": 1.3, "centre_eV": -9.22, "lower_mark_eV": -10.5, "upper_mark_eV": -5.6}, "Sn 5p": {"electrons_per_atom": 3.3, "centre_eV": -4.36, "lower_mark_eV": -6.3, "upper_mark_eV": -1.9}}, "states_at_the_fermi_level_per_eV_per_atom": 0.48, "mean_states_per_eV_per_atom_in_ranges_from_the_fermi_level": {"−1.5 to 0 eV": 0.85, "−0.3 to 0 eV": 0.52, "0 to 0.3 eV": 0.62, "0 to 1.5 eV": 1.22}, "shares_at_the_fermi_level_percent": {"Fe 3d": 61, "V 3d": 25, "Sn 5p": 6, "Sn 5s": 1, "the rest": 8}, "states_at_the_fermi_level_per_eV_per_atom_of_its_element": {"Fe 3d": 0.58, "V 3d": 0.49, "Sn 5s": 0.01, "Sn 5p": 0.12}}, "structure": {"cell": {"a": 6.038}, "sites": [["Fe", "8c", 0.25, 0.25, 0.25], ["V", "4a", 0, 0, 0], ["Sn", "4b", 0.5, 0.5, 0.5]], "relaxed_in": "r²SCAN", "starting_structure": "a measured one from the Crystallography Open Database"}, "ground_state": {"method": "r²SCAN", "program": "our DFT code", "energy_above_hull_meV_per_atom": 142, "magnetic_order": "antiferromagnetic"}, "notes_on_the_results": {"notes": ["Within 1.5 eV of the Fermi level the density of states, per eV and atom and averaged over about 0.1 eV, is highest (2.28) at +1.40 eV. Within 1.5 eV of the Fermi level it is lowest (0.38) at −0.45 eV.", "The remaining notes are on the crystal's structure and ground state.", "In its magnetic order, a distortion strains the crystal by up to 1.8%, which is averaged out in the structure that is given."]}, "run_times": {"this_property": ["Our DFT code, r²SCAN single point with density of states (8 atoms, 384 k-points, 2,475-point k-mesh for the density of states, spin-polarised): 23 s on 16 vCPUs (AMD EPYC)."]}}